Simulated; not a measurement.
{"material": "amorphous SiO₂/largely crystalline HfO₂ with an oxide layer of 75% Yb and 25% In", "family": "dipole layers between amorphous silica and largely crystalline hafnia", "design": {"dopant": "Yb", "codopant": "In", "share": 25}, "added_cations_1e14_per_cm2": {"In": 1.81, "Yb": 5.44}, "method": "Learned potentials made this structure. NEP89 quenched the two films, and PET-MAD relaxed them, and then, with every mass set to 25 u, melted the middle of the stack at 5000 K, held it at 3200 K for 4.5 ps, cooled it to 1400 K in 9 ps and then to 100 K, and relaxed it. r²SCAN in VASP at 420 eV (PAW, Γ point, dipole correction) then relaxed it for up to 12 steps, towards 0.12 eV/Å. Atoms tagged 0 stayed where the potentials put them, and those tagged 2 moved as one body. A threshold shift is the vacuum step of a blank, which is the same stack with a layer of HfO₂, less this stack's. The learned potential is poor for open 4f shells, so it melted Lu in place of Yb, and only the DFT relaxation tells the two apart. There Yb is trivalent, with its 4f electrons held in the core, so their levels are left out of the gap. Our DFT code has no PAW file of Eu, Gd or Yb with 4f in the core, so VASP calculated these cells. The undoped ones are our DFT code's.", "check_against_measurements": "This method missed its check: for six elements, differences between mean shifts were 0.32 V off, where 0.25 was allowed and predicting no change gives 0.44. That supports a large change's direction, and not its size. The other quantities are unchecked. No measured shift was compared for In. No measured shift was compared for Yb.", "limits": "There is no silicon channel, gate metal or fixed charge, and the layer was put at the interface by hand. The potentials have no explicit long-range electrostatics. PET-MAD's energies favour large dipoles more than r²SCAN's do, so it probably exaggerates differences between layers. The slab's free faces can set its gap. The melt's height is fixed by an assumed volume for each oxide, which the added thickness mostly repeats.", "note": "This is one small glass. Its step scatters from glass to glass by 0.6 to 1.2 V, depending on the layer, so only the mean of many is a prediction. A state's shares are of its weight inside VASP's PAW spheres, and another division would give other shares.", "zero_of_the_shifts": "The blank only adds HfO₂ to HfO₂, which should shift nothing, yet its vacuum step lies 0.26 ± 0.05 V from that of the stack with no layer, for an unknown cause. So the zero of these shifts is unsure by about that much, and those from the blank were mostly more negative than the measured ones. This layer's mean shift is negative from the blank and positive from the stack with no layer, so the calculation doesn't show which way it moves a threshold.", "threshold_shift_of_all_cells_V": {"mean": -0.165, "standard_error": 0.072, "cells": 125, "mean_from_the_stack_with_no_layer": 0.103}, "r2SCAN": {"vacuum_step_hafnia_less_silica_eV": -1.913, "slab_gap_eV": 3.747, "highest_filled_state_shares": {"O": 0.94, "Si": 0.0, "Hf": 0.0, "In": 0.02, "Yb": 0.04}, "lowest_empty_state_shares": {"O": 0.2, "Si": 0.01, "Hf": 0.61, "In": 0.05, "Yb": 0.13}, "threshold_shift_V": 0.253, "largest_force_left_eV_per_angstrom": 0.17, "dopants": {"In": {"effective_coordination_number": 4.14, "oxygen_bond_angstrom": 2.084, "share_of_its_oxygens_on_Si": 0.29, "share_of_its_oxygens_on_Hf": 0.43}, "Yb": {"effective_coordination_number": 5.07, "oxygen_bond_angstrom": 2.197, "share_of_its_oxygens_on_Si": 0.42, "share_of_its_oxygens_on_Hf": 0.58}}, "Si_O_Si_bridges": 42, "oxygens_on_one_Si": 12, "O_O_bonds": 0}, "structure_from_the_learned_potentials": {"cell_angstrom": [10.5, 10.5, 29.0], "elements": "O O O O O O Si O O O O Si O Si O O O O O O Si Si O O O Si O O Si Si O O Si O O O Si Si O O O Si O Si O Si O O O O O Si Si Si O O Si Si O Si O Si O Si O O O Si O O O Si O Hf Hf O O Hf O Hf Hf O O Hf O O Hf O O O O O Hf Hf Hf O O O O O O Hf O Hf O O O Hf O Hf O Hf Hf Hf O O Hf O O O O O O Hf O O O O O O O O Hf O O O Hf Hf O O Hf Hf O O O In In O Yb O Yb O O O Yb Yb O O O O O O Yb Yb", "tags": "01110010100100101010101110010100001011001011010001100111001001001101110112221122112222222111111122212222122211122111112121111222112112212122211111111111111111111111", "positions_angstrom": [[5.513, 0.102, 5.494], [9.764, 0.55, 9.771], [0.004, 6.359, 12.097], [5.896, 7.238, 10.547], [1.048, 9.253, 6.257], [4.401, 6.578, 8.382], [4.332, 3.391, 9.579], [0.268, 1.223, 5.452], [5.39, 0.482, 12.479], [9.171, 1.807, 7.439], [7.974, 6.078, 5.324], [4.029, 2.99, 14.526], [6.774, 4.021, 6.303], [9.333, 6.546, 8.066], [4.694, 2.081, 10.425], [2.059, 8.61, 8.571], [9.646, 8.688, 11.03], [5.366, 3.629, 8.384], [9.301, 6.524, 9.691], [2.837, 3.448, 8.944], [4.982, 7.798, 9.332], [8.251, 4.642, 6.103], [4.383, 4.652, 10.626], [7.112, 2.25, 11.558], [4.315, 3.387, 12.956], [6.03, 10.327, 8.508], [4.247, 4.987, 6.34], [6.403, 0.196, 10.016], [10.263, 1.562, 8.591], [2.362, 8.784, 10.124], [8.074, 7.434, 7.511], [4.642, 2.486, 6.085], [9.298, 1.867, 5.818], [9.106, 3.44, 5.381], [10.156, 0.357, 12.427], [2.879, 0.58, 5.992], [5.885, 1.253, 11.173], [1.518, 6.071, 11.528], [4.71, 0.629, 7.967], [7.489, 8.835, 5.397], [2.661, 2.092, 14.613], [4.408, 0.924, 6.377], [2.015, 7.487, 11.002], [9.269, 2.188, 18.178], [7.22, 0.104, 7.454], [4.196, 4.792, 12.194], [5.75, 8.758, 8.27], [9.016, 5.047, 7.492], [2.831, 7.26, 6.436], [1.734, 2.642, 11.376], [1.492, 9.985, 10.762], [1.318, 0.357, 6.373], [1.547, 7.996, 7.163], [1.553, 3.443, 10.0], [3.826, 8.987, 14.953], [1.37, 5.025, 10.343], [7.268, 7.373, 6.078], [4.265, 6.544, 6.76], [5.876, 8.173, 13.25], [5.257, 3.793, 6.772], [1.049, 0.831, 7.91], [6.315, 7.122, 12.107], [5.643, 7.14, 6.118], [7.098, 10.354, 5.842], [2.764, 5.609, 12.57], [3.974, 8.818, 10.138], [0.276, 7.023, 7.446], [10.348, 10.159, 11.003], [5.378, 5.827, 12.73], [0.232, 2.974, 9.201], [8.124, 0.929, 5.18], [9.322, 7.115, 11.207], [8.557, 2.3, 19.618], [0.454, 1.944, 23.389], [0.454, 7.199, 23.387], [5.707, 3.097, 23.811], [8.698, 3.211, 17.048], [4.587, 3.428, 18.715], [9.208, 8.349, 23.812], [9.205, 9.784, 22.283], [0.424, 8.995, 19.512], [5.146, 1.937, 15.067], [2.199, 8.347, 23.813], [7.454, 7.2, 23.392], [7.454, 0.695, 21.803], [3.953, 0.695, 21.8], [2.204, 4.533, 22.29], [5.704, 8.348, 23.82], [9.204, 5.906, 23.761], [6.017, 3.866, 17.242], [9.715, 7.307, 19.333], [2.309, 4.863, 20.183], [7.011, 5.136, 16.13], [6.081, 8.166, 17.488], [7.454, 0.62, 19.706], [2.545, 6.813, 15.828], [7.458, 3.421, 21.996], [3.954, 5.946, 21.805], [0.457, 5.938, 21.808], [5.942, 9.944, 16.714], [0.456, 3.412, 21.998], [3.954, 7.197, 23.392], [5.701, 0.657, 23.757], [2.203, 9.782, 22.282], [4.059, 8.252, 18.182], [0.454, 8.662, 21.989], [2.207, 5.904, 23.762], [5.706, 4.537, 22.286], [0.568, 0.59, 15.479], [3.879, 0.336, 19.446], [7.928, 6.872, 12.033], [5.704, 9.785, 22.288], [9.208, 4.535, 22.289], [1.768, 1.763, 16.623], [0.339, 1.92, 18.076], [0.658, 5.698, 17.682], [2.452, 4.992, 16.654], [1.085, 3.694, 15.929], [2.202, 3.094, 23.818], [9.146, 9.899, 20.076], [3.954, 3.42, 22.001], [9.869, 2.927, 13.567], [5.947, 7.186, 19.452], [3.771, 6.695, 19.679], [3.218, 3.132, 17.239], [9.203, 0.654, 23.756], [3.955, 8.668, 22.003], [0.454, 0.688, 21.804], [5.796, 6.791, 15.988], [9.198, 4.857, 20.147], [7.453, 5.947, 21.808], [5.764, 4.526, 20.108], [9.542, 7.043, 17.28], [9.204, 3.096, 23.815], [5.702, 5.906, 23.76], [1.826, 7.383, 19.691], [7.454, 1.951, 23.385], [0.555, 5.676, 19.724], [7.453, 8.669, 22.001], [2.203, 0.652, 23.754], [3.953, 1.947, 23.386], [7.328, 5.7, 19.764], [2.171, 9.907, 20.11], [0.379, 8.798, 17.458], [5.731, 10.023, 20.122], [9.682, 3.989, 15.28], [7.96, 2.147, 13.343], [8.989, 5.889, 15.675], [1.053, 1.763, 13.132], [8.192, 8.464, 16.828], [2.632, 8.844, 16.68], [2.911, 0.328, 17.552], [8.428, 0.764, 17.695], [3.843, 5.435, 18.191], [4.218, 6.958, 14.466], [5.526, 10.147, 14.343], [3.901, 4.545, 15.135], [5.838, 1.646, 18.648], [7.749, 6.082, 17.845], [3.453, 2.163, 19.675], [7.434, 3.722, 14.782], [7.694, 0.658, 14.839], [6.642, 1.833, 16.571], [9.216, 10.206, 16.024]]}, "structure_after_r2SCAN": {"cell_angstrom": [10.5, 10.5, 29.0], "elements": "O O O O O O Si O O O O Si O Si O O O O O O Si Si O O O Si O O Si Si O O Si O O O Si Si O O O Si O Si O Si O O O O O Si Si Si O O Si Si O Si O Si O Si O O O Si O O O Si O Hf Hf O O Hf O Hf Hf O O Hf O O Hf O O O O O Hf Hf Hf O O O O O O Hf O Hf O O O Hf O Hf O Hf Hf Hf O O Hf O O O O O O Hf O O O O O O O O Hf O O O Hf Hf O O Hf Hf O O O In In O Yb O Yb O O O Yb Yb O O O O O O Yb Yb", "tags": "01110010100100101010101110010100001011001011010001100111001001001101110112221122112222222111111122212222122211122111112121111222112112212122211111111111111111111111", "positions_angstrom": [[5.513, 0.102, 5.494], [9.766, 0.544, 9.77], [0.017, 6.344, 12.111], [6.013, 7.293, 10.469], [1.048, 9.253, 6.257], [4.401, 6.578, 8.382], [4.327, 3.442, 9.569], [0.268, 1.223, 5.452], [5.548, 0.698, 12.458], [9.171, 1.807, 7.439], [7.974, 6.078, 5.324], [4.157, 3.223, 14.417], [6.774, 4.021, 6.303], [9.333, 6.546, 8.066], [4.703, 2.144, 10.416], [2.059, 8.61, 8.571], [9.677, 8.712, 11.092], [5.366, 3.629, 8.384], [9.33, 6.563, 9.691], [2.837, 3.448, 8.944], [4.995, 7.792, 9.318], [8.251, 4.642, 6.103], [4.406, 4.758, 10.546], [7.214, 2.403, 11.341], [4.482, 3.536, 12.85], [6.03, 10.327, 8.508], [4.247, 4.987, 6.34], [6.412, 0.228, 10.002], [10.263, 1.562, 8.591], [2.363, 8.799, 10.118], [8.074, 7.434, 7.511], [4.642, 2.486, 6.085], [9.298, 1.867, 5.818], [9.106, 3.44, 5.381], [10.181, 0.42, 12.43], [2.879, 0.58, 5.992], [5.969, 1.384, 11.086], [1.514, 6.078, 11.488], [4.71, 0.629, 7.967], [7.489, 8.835, 5.397], [2.781, 2.344, 14.494], [4.408, 0.924, 6.377], [1.94, 7.51, 10.963], [9.411, 2.529, 17.944], [7.22, 0.104, 7.454], [4.243, 4.93, 12.111], [5.75, 8.758, 8.27], [9.016, 5.047, 7.492], [2.831, 7.26, 6.436], [1.804, 2.687, 11.358], [1.512, 10.011, 10.771], [1.318, 0.357, 6.373], [1.547, 7.996, 7.163], [1.556, 3.459, 9.982], [3.939, 9.247, 14.774], [1.351, 5.044, 10.297], [7.268, 7.373, 6.078], [4.265, 6.544, 6.76], [5.984, 8.356, 13.128], [5.257, 3.793, 6.772], [1.049, 0.831, 7.91], [6.391, 7.243, 12.034], [5.643, 7.14, 6.118], [7.098, 10.354, 5.842], [2.781, 5.656, 12.496], [3.979, 8.764, 10.18], [0.276, 7.023, 7.446], [10.368, 10.188, 11.017], [5.385, 6.014, 12.642], [0.224, 2.968, 9.216], [8.124, 0.929, 5.18], [9.363, 7.132, 11.211], [8.666, 2.649, 19.369], [0.595, 2.333, 23.12], [0.595, 7.588, 23.118], [5.848, 3.486, 23.542], [8.844, 3.55, 16.808], [4.745, 3.769, 18.468], [9.349, 8.737, 23.543], [9.346, 10.173, 22.014], [0.564, 9.327, 19.281], [5.261, 2.177, 14.983], [2.34, 8.735, 23.544], [7.595, 7.589, 23.123], [7.595, 1.083, 21.534], [4.094, 1.083, 21.532], [2.345, 4.922, 22.022], [5.846, 8.737, 23.551], [9.346, 6.295, 23.492], [6.173, 4.209, 17.017], [9.86, 7.646, 19.095], [2.449, 5.24, 19.937], [7.186, 5.444, 15.902], [6.231, 8.439, 17.285], [7.592, 0.954, 19.448], [2.645, 7.097, 15.647], [7.599, 3.81, 21.727], [4.095, 6.335, 21.536], [0.598, 6.326, 21.539], [6.092, 10.222, 16.561], [0.597, 3.8, 21.729], [4.095, 7.586, 23.123], [5.842, 1.045, 23.488], [2.344, 10.17, 22.013], [4.201, 8.526, 17.936], [0.595, 9.05, 21.72], [2.348, 6.293, 23.493], [5.847, 4.926, 22.017], [0.756, 0.837, 15.3], [4.027, 0.708, 19.211], [7.976, 6.885, 12.037], [5.845, 10.174, 22.019], [9.349, 4.924, 22.021], [1.915, 2.07, 16.442], [0.478, 2.249, 17.865], [0.781, 6.006, 17.464], [2.56, 5.281, 16.455], [1.205, 3.994, 15.733], [2.343, 3.482, 23.55], [9.288, 10.248, 19.833], [4.096, 3.808, 21.732], [10.002, 3.096, 13.39], [6.112, 7.498, 19.204], [3.898, 7.025, 19.416], [3.342, 3.436, 17.033], [9.344, 1.043, 23.487], [4.096, 9.057, 21.734], [0.595, 1.076, 21.535], [5.943, 7.067, 15.793], [9.344, 5.21, 19.908], [7.594, 6.336, 21.539], [5.896, 4.878, 19.859], [9.691, 7.352, 17.046], [9.346, 3.485, 23.547], [5.843, 6.295, 23.491], [1.971, 7.732, 19.413], [7.596, 2.339, 23.116], [0.692, 6.03, 19.482], [7.594, 9.057, 21.732], [2.344, 1.04, 23.485], [4.094, 2.335, 23.118], [7.479, 6.022, 19.515], [2.31, 10.261, 19.861], [0.503, 9.115, 17.23], [5.875, 10.378, 19.881], [9.834, 4.311, 14.998], [8.071, 2.383, 13.128], [9.151, 6.213, 15.425], [1.139, 1.798, 13.104], [8.332, 8.758, 16.604], [2.743, 9.143, 16.48], [3.048, 0.633, 17.351], [8.587, 1.097, 17.462], [3.972, 5.744, 17.954], [4.329, 7.198, 14.322], [5.686, 10.359, 14.281], [4.011, 4.807, 14.96], [5.966, 1.986, 18.41], [7.929, 6.376, 17.609], [3.598, 2.525, 19.432], [7.56, 4.007, 14.564], [7.829, 0.955, 14.682], [6.832, 2.192, 16.359], [9.363, 10.486, 15.806]]}, "run_times": ["melt and quench of 2 cells with the learned potential PET-MAD, 64 runs (164 atoms): 4,088 to 6,541 s each on 4 vCPUs (AMD EPYC).", "r²SCAN relaxation in VASP, 127 runs (164 atoms): 902 to 9,894 s each on 16 vCPUs (AMD EPYC, Intel Xeon).", "HSE06 single point in VASP, 4 runs (164 atoms): 1,234 to 2,274 s each on 16 vCPUs (AMD EPYC).", "r²SCAN relaxation in VASP, with no result as it passed its time limit: 24,004 s on 16 vCPUs (AMD EPYC)."]}